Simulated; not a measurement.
{"property": "migration barrier, by several methods", "host": "BeO", "host_structure": "wurtzite", "defect": "interstitial Cl", "charge": 1, "unpaired_electrons": 0, "definition": "The highest point of the lowest path that was found on which the guest can travel without end in at least one direction, counted from the defect's lowest form (a form is a relaxed local minimum), at a fixed charge and spin. As for diffusion in equilibrium, the path needn't pass through that form, though a guest that starts there has to get out of it first. The guest may take a host atom's site while that atom stays beside it (within 3.3 Å for the lowest form, unless the path has a lower one, and about 4.6 Å on the way, or 0.3 Å more in the larger cell). It leaves out the energy to form the defect, and any trapping at others. That path is r²SCAN's, for travel within the (0 0 1) plane. A rough first look in r²SCAN tried the charges +1 and −1. This one was taken as the lowest of those over part of the gap. It needn't be the stable one at a given Fermi level.", "in_every_method": "The structures are r²SCAN's, in fixed supercells on the host's r²SCAN lattice, and the other methods' values are at those. A method shares the doubts of those that it builds on. There is no zero-point, thermal or spin–orbit term, and the two functionals have no added dispersion term. The values are for supercells with no spin polarisation, and a state with opposite moments on two parts of the defect can be lower. A charged cell has a uniform background, and no correction, which would nearly cancel in a barrier.", "check_against_measurements": "The only measured barriers of interstitials in oxides were of H, Li and He in TiO₂, SnO₂ and In₂O₃. The methods agreed far better with each other than with those. The search can miss a lower form or path, which no later method would mend, and a measured barrier can include trapping or be along a harder direction.", "methods": [{"method": "r²SCAN", "program": "dft", "how": "Plane-wave PAW DFT, on the host's r²SCAN lattice, with the supercell fixed and all atoms free. Forms were relaxed from many starts and joined by climbing-image elastic bands, in r²SCAN at 420 eV, in 144 sites with one mean-value k-point. The search then went on from its low forms and hops in 432 sites with the Γ point. In all it took 229 relaxations and 166 bands in r²SCAN. r²SCAN's barrier is from single points on the deciding structures, at 520 eV with one mean-value k-point. Those runs were made earlier, and aren't among the times below.", "known_error": "It missed 5 measured barriers in oxides by 0.42 eV on average (at worst 1.16 too low).", "barrier_eV": 1.94}, {"method": "HSE06", "program": "dft", "how": "r²SCAN's value, plus the change from r²SCAN to HSE06 in self-consistent single points, in 144 sites at 520 eV with one mean-value k-point.", "known_error": "It missed 5 measured barriers in oxides by 0.44 eV on average (at worst 1.17 too low).", "barrier_eV": 2.06}, {"method": "RPA+ on r²SCAN's orbitals", "program": "dft", "how": "r²SCAN's value, plus the change from r²SCAN to exact exchange with random-phase correlation and a local short-range correction, evaluated once on r²SCAN's orbitals. That is for the whole cell of 144 sites at 500 eV, without the cores' correlation, at the one k-point (½, ½, 0).", "known_error": "It missed 5 measured barriers in oxides by 0.47 eV on average (at worst 1.16 too low). Another k-point moved its change by up to 0.24 eV in a test with a small gap, and by 0.03 or less in four others.", "barrier_eV": 2.08, "each_run_with_its_scf": ["19.6 minutes on 32 vCPUs, with 23 GiB", "17.2 minutes on 32 vCPUs, with 23 GiB"]}, {"method": "RPA+ on HSE06's orbitals", "program": "dft", "how": "HSE06's value, plus the change from HSE06 to exact exchange with random-phase correlation and a local short-range correction, evaluated once on HSE06's orbitals. That is for the whole cell of 144 sites at 500 eV, without the cores' correlation, at the one k-point (½, ½, 0).", "known_error": "It missed 5 measured barriers in oxides by 0.47 eV on average (at worst 1.16 too low). Other k-points moved its change by up to 0.05 eV in five hops in Si and Ge.", "barrier_eV": 2.06, "each_run_with_its_scf": ["19.6 minutes on 32 vCPUs, with 29 GiB", "21.7 minutes on 32 vCPUs, with 29 GiB"]}, {"method": "CCSD(T) embedded in RPA+", "program": "dft", "how": "The value in RPA+ on HSE06's orbitals, plus the change when coupled cluster with singles, doubles and perturbative triples replaces it for 46 electrons on and around 1 Cl, 5 O and 8 Be, in the same cell and at the same k-point. It keeps about 8 to 11 virtual natural orbitals for each occupied one, with an MP2 correction for more. The rest of the crystal stays in RPA+.", "known_error": "It missed 5 measured barriers in oxides by 0.46 eV on average (at worst 1.13 too low). A larger region or more virtual orbitals moved it by up to 0.03 eV in five simple closed-shell hops.", "barrier_eV": 2.05, "each_run_with_its_scf_and_rpa": ["52.1 minutes on 32 vCPUs, with 35 GiB", "43.3 minutes on 32 vCPUs, with 35 GiB"]}], "warnings_in_those_runs": {"correlation_precision": "With these settings, the correlated method runs partly below double precision."}, "structures": {"about": "r²SCAN's places in the smaller cell, in Å, of the atoms near the change, at the minimum and then at the saddle, where like atoms are paired by nearness. The saddle needn't lie beside the minimum, so the arrows needn't show a single hop, and an atom's periodic image may be nearer to the guest than the place that is shown. A star marks CCSD(T)'s region.", "unit_cell_ang": [[2.69, 0.0, 0.0], [-1.345, 2.33, 0.0], [0.0, 0.0, 4.37]], "supercell_ang": [[0.0, 9.319, 0.0], [-8.071, -4.66, 0.0], [0.0, 0.0, 13.109]], "atoms": ["Cl* 0.00 0.00 0.00 → 0.69 -0.93 0.08", "O* -0.88 0.51 -2.64 → -1.34 0.78 -2.16", "O* -1.75 1.01 -1.71 → -0.02 0.57 0.00", "Be* 0.30 -0.17 -1.98 → 0.02 0.04 -1.85", "Be* -1.26 0.73 -4.10 → -1.33 0.77 -3.81", "Be* -2.87 -0.04 -1.46 → -2.65 -0.01 -1.59", "Be* -1.40 2.51 -1.46 → -1.32 2.34 -1.58", "Be* -1.62 0.94 0.73 → -1.42 0.90 0.66", "Be* 1.63 0.91 0.72 → 1.53 0.98 0.67", "Be* 0.03 -1.87 0.72 → -0.35 -2.07 1.05", "O* 1.39 -2.40 0.09 → 1.62 -2.57 0.01", "O* 0.16 -0.09 -4.44 → 0.04 -0.01 -4.29", "O* -1.37 2.43 0.19 → -1.35 2.41 0.08", "Be* 2.72 -1.57 0.63 → 2.85 -1.57 0.63", "O 1.40 2.35 0.09 → 1.45 2.44 0.08", "O 2.77 0.00 0.09 → 2.85 0.07 0.08", "O -2.79 -0.03 0.19 → -2.62 -0.01 0.09", "O -4.11 0.76 -2.10 → -3.99 0.76 -2.11", "O -2.71 3.19 -2.10 → -2.65 3.10 -2.12", "Be 1.42 -2.42 -1.59 → 1.43 -2.41 -1.68", "O 0.11 -1.70 -2.19 → 0.01 -1.60 -2.20", "O 1.53 0.75 -2.19 → 1.41 0.78 -2.14", "O -2.67 -0.02 -4.34 → -2.66 -0.02 -4.30", "O -1.31 2.32 -4.34 → -1.31 2.32 -4.30", "O 0.03 -1.60 2.29 → -0.04 -1.65 2.46", "Be 0.03 3.12 0.66 → 0.04 3.11 0.62", "Be -4.02 2.32 -1.57 → -3.98 2.31 -1.58", "O -1.33 -2.38 0.09 → -1.44 -2.47 0.09", "O -1.35 0.78 2.30 → -1.32 0.76 2.28", "Be 0.07 -1.64 -3.86 → 0.03 -1.60 -3.82", "Be 1.46 0.76 -3.86 → 1.41 0.77 -3.80", "O 0.00 3.06 -2.08 → 0.04 3.08 -2.11", "O 1.40 0.78 2.29 → 1.39 0.77 2.27", "O -2.65 -1.53 -2.08 → -2.65 -1.57 -2.11", "Be 1.38 2.30 -1.59 → 1.40 2.34 -1.58", "Be 0.02 -0.01 2.81 → 0.02 0.00 2.84", "Be 2.81 -0.02 -1.59 → 2.77 0.01 -1.59", "Be -2.64 -1.55 -3.76 → -2.66 -1.57 -3.77", "Be 0.02 3.06 -3.76 → 0.04 3.08 -3.77", "Be -1.30 -2.35 -1.59 → -1.32 -2.37 -1.62", "O 2.71 -1.56 2.27 → 2.72 -1.57 2.26", "Be -4.00 0.75 -3.76 → -4.00 0.76 -3.77", "Be -2.65 3.09 -3.76 → -2.66 3.09 -3.77", "O 2.73 -1.57 -2.11 → 2.74 -1.56 -2.12", "O -4.02 2.32 0.10 → -3.94 2.31 0.08", "Be -2.68 -1.58 0.66 → -2.70 -1.56 0.63", "Be 1.39 -2.36 2.83 → 1.41 -2.38 2.87", "Be 1.37 -3.94 0.63 → 1.44 -4.02 0.64"]}, "run_times": ["r²SCAN single point, in the DFT code, 2 runs (145 atoms): 9 to 10 s each on 16 vCPUs (AMD EPYC).", "HSE06 single point, in the DFT code, 2 runs (145 atoms): 38 to 41 s each on 16 vCPUs (AMD EPYC).", "RPA+ single point on r²SCAN's orbitals, in the DFT code, 2 runs (145 atoms): 1,034 to 1,176 s each on 32 vCPUs (AMD EPYC).", "RPA+ single point on HSE06's orbitals, in the DFT code, 2 runs (145 atoms): 1,176 to 1,304 s each on 32 vCPUs (AMD EPYC).", "CCSD(T) within RPA+ single point on HSE06's orbitals, in the DFT code, 2 runs (145 atoms): 2,598 to 3,126 s each on 32 vCPUs (AMD EPYC)."]}